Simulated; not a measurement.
{"property": "XPS core-level shifts at a defect", "host": "bixbyite In₂O₃", "formula": "In2O3", "space_group": "Ia-3", "defect": "a vacancy of O next to an interstitial H", "symbol": "v_O–H_i(+1)", "charge": 1, "series": ["Core-level shifts of the host's atoms around an interstitial guest next to a vacancy of O in bixbyite In₂O₃"], "method": "Every value is calculated by DFT, and not measured, in the plane-wave PAW program VASP 6.6.1. The cell has 160 sites, on a lattice from r²SCAN in our DFT code, with one mean-value k-point, a cutoff of 410 eV and the PAW files H, In_d and O. The start is the lowest state of this charge in an earlier search of many sites, shapes and spins, in r²SCAN and HSE06. Its relaxation is in the meta-GGA r²SCAN, as a closed shell. That state's bonds, charges and core levels are used to choose at most three atoms, within 5.5 Å of the defect. On that structure, r²SCAN, the screened hybrid HSE06 and the GGA PBEsol give each one's binding energy as the difference of two total energies (ΔSCF), without and with a whole core hole. Its electron leaves the cell, the valence electrons relax, and the atoms and the other core electrons are held. The hole has no spin, and there is no spin–orbit coupling. Such an energy holds a constant of the PAW file, so only its shift is given, from a reference in the same supercell. Our own code aligns each cell with the perfect one by its far atoms' core levels, and takes out the potential of a charged defect's images, as Kumagai and Oba's point charges (Phys. Rev. B 89, 195205) in the crystal's calculated static permittivity. Bader charges are from critic2, with the smooth valence density summed in the whole density's basins, so they can differ from all-electron ones. The warm-ups start from neutral atoms' density, which in a charged cell draws a harmless warning from VASP's mixer (BRMIX).", "definitions": "A positive shift is to a higher binding energy. It's that between two peaks of one sample, with one Fermi level, in the limit of few defects. A defect that moves the Fermi level also moves all the peaks together, which isn't counted. A charged defect's own potential is counted, with no screening by free carriers or by a nearby defect of the other sign. The initial-state part is from the Kohn–Sham core level in the ground state, and the screening part is the rest, which is negative where the electrons screen the hole better than at the reference. The final state is the one that an SCF with a closed shell reached, and there are no satellites, widths or intensities. Few atoms lie beside a dilute defect, so a shift doesn't show that its peak could be seen. A small v is a vacancy.", "lab_check": "This method missed its lab check, whose mark was a mean miss of 25%. On 36 shifts of a host's atom with one or two known bonds changed, r²SCAN's mean miss was 0.63 eV, or 56% of the measured shifts' mean size (59% in HSE06 and 52% in PBEsol). Of the 34 that were measured at 0.3 eV or more, it gave 33 the right sign and 1 almost no shift, but it gave the smaller shift of Si–H in silicon the wrong sign. All are lines of O, C, Si, Ge or As, so no metal's line was checked, and none was measured at a lone defect in a bulk crystal. They are of the same bond at a surface, at an interface or in a film, where its strain, screening and charge differ. Our shift was too large in 13 of the 14 where our defect was charged (mostly O–H), and too small in 15 of the 22 where it was neutral. On 6 shifts between two forms of a guest, mostly in heavily doped or implanted samples, r²SCAN's mean miss was 2.55 eV (89%), with every sign right. Most of that miss is from two shifts in SiO₂ between forms of opposite charge, which it made about 2.5 times too large.", "known_error": "In our tests in r²SCAN, a cell about twice as large moved 35 shifts at 16 charged defects by a mean 0.02 eV (1.5% of their mean size) and at most 0.08, and 12 shifts at 6 neutral ones by a mean 0.04 eV (6%) and at most 0.15, at a deep defect in silicon. A cutoff of 600 eV with harder PAW files for the light elements moved 20 shifts by a mean 0.01 eV (0.7%). Like atoms' core levels in the perfect cells differ by up to 0.04 eV, and mostly by under 0.01, so a shift of under 0.1 eV means little. Searching 61 defects again, with three times the random moves, found a lower state at 7 of their 183 stable charges (4%).", "notes": ["The H fills the vacancy, so this is simply H on that site.", "H has no core level."], "lines": [{"line": "In 3d", "atom": "In5", "which": "the In whose bonds the defect changes most, or one of several such, which is on or near a site of its own, 2.4 Å from the nearest part of the defect", "neighbours_in_r²SCAN": "5 O at 2.10 to 2.18 Å", "Bader_charge_in_r²SCAN_e": 1.87, "against": "the line of In on the same kind of site in the perfect crystal", "shift_eV": {"r²SCAN": 0.62, "HSE06": 0.65, "PBEsol": 0.59}, "shift_from_the_mean_line_of_all_its_sites_eV": {"r²SCAN": 0.63, "HSE06": 0.66, "PBEsol": 0.6}, "agreement_between_methods": "The three methods agree on the sign. They span 0.06 eV, or 10% of their mean size.", "parts_in_r²SCAN_eV": {"initial_state": 0.7, "screening": -0.08}, "alignment_and_images_included_in_r²SCAN_eV": 0.27, "reference_sites_in_r²SCAN": [{"share": 0.25, "neighbours": "6 O at 2.18 Å", "Bader_charge_e": 1.94, "shift_from_the_mean_eV": -0.04}, {"is_this_atom's": true, "share": 0.75, "neighbours": "6 O at 2.13 to 2.23 Å", "Bader_charge_e": 1.93, "shift_from_the_mean_eV": 0.01}]}, {"line": "O 1s", "atom": "O6", "which": "of the O at and around the defect, the one with the largest initial-state shift, which is on or near a site of its own, 2.7 Å from the nearest part of the defect", "neighbours_in_r²SCAN": "4 In at 2.11 to 2.28 Å", "Bader_charge_in_r²SCAN_e": -1.27, "against": "the line of O in the perfect crystal", "shift_eV": {"r²SCAN": 0.62, "HSE06": 0.63, "PBEsol": 0.59}, "agreement_between_methods": "The three methods agree on the sign. They span 0.04 eV, or 7% of their mean size.", "parts_in_r²SCAN_eV": {"initial_state": 0.71, "screening": -0.09}, "alignment_and_images_included_in_r²SCAN_eV": 0.26, "reference_sites_in_r²SCAN": [{"neighbours": "4 In at 2.13 to 2.23 Å", "Bader_charge_e": -1.29}]}], "structure_in_r²SCAN": {"shape": "One H lies on a 4-fold site of O, with 3 In at 2.05 to 2.44 Å.", "largest_force_eV_per_Å": 0.03, "triplet_above_the_closed_shell_at_this_structure_and_k_point_eV": 2.38, "nearest_and_most_shifted_atoms": {"columns": "atom, x, y and z (Å from the defect's middle), Bader charge (e), and initial-state shift (eV; In 3d and O 1s) from its own site in the perfect crystal, or for one of the defect's own atoms from its reference", "rows": ["H1 -0.007 0.006 0.099 -0.52 –", "In2 -1.115 1.542 0.891 +1.84 +0.69", "In3 1.467 -1.376 0.890 +1.86 +0.68", "In4 1.503 1.232 -1.377 +1.88 +0.64", "In5 -0.821 -1.451 -1.776 +1.87 +0.70", "O6 0.424 0.042 -2.741 -1.27 +0.71", "O7 0.097 2.650 -0.564 -1.27 +0.63", "O8 0.450 -2.682 -0.499 -1.27 +0.64", "O9 2.706 -0.362 -0.556 -1.27 +0.60", "O10 -2.196 -0.016 1.807 -1.28 +0.42", "O11 0.468 2.296 2.200 -1.28 +0.37", "O12 0.095 -2.306 2.274 -1.28 +0.39", "O13 2.389 0.077 2.200 -1.28 +0.38", "O14 -2.303 -2.308 -0.556 -1.28 +0.44", "O15 -2.667 2.296 -0.468 -1.28 +0.33", "O16 -2.319 -0.386 -2.800 -1.28 +0.39"]}, "primitive_cell_Å": ["5.0785 5.0785 5.0785", "5.0785 -5.0785 -5.0785", "-5.0785 5.0785 -5.0785"], "supercell_matrix": [[-1, 1, 0], [-1, -1, -2], [-1, -2, -1]], "nearest_image_Å": 14.4}, "run_times": ["r²SCAN relaxation in VASP, with core levels and a triplet's single point (160 atoms): 951 s on 16 vCPUs (Intel Xeon).", "r²SCAN relaxation of the perfect cell in VASP, with core levels and Bader charges (160 atoms): 545 s on 16 vCPUs (AMD EPYC).", "r²SCAN single point in VASP, and its Bader charges in critic2, 2 runs (160 atoms): 719 to 965 s each on 16 vCPUs (AMD EPYC).", "r²SCAN single points without a core hole and with each, in VASP, from a semilocal warm-up, 3 runs (160 atoms): 1,473 to 2,514 s each on 16 vCPUs (AMD EPYC).", "HSE06 single point without a core hole, in VASP, from a semilocal warm-up, 2 runs (160 atoms): 1,614 to 2,039 s each on 16 vCPUs (AMD EPYC, Intel Xeon).", "HSE06 single point with a core hole, in VASP, from a semilocal warm-up, 5 runs (160 atoms): 1,408 to 2,764 s each on 16 vCPUs (AMD EPYC, Intel Xeon).", "PBEsol single points without a core hole and with each, in VASP, from a semilocal warm-up, 3 runs (160 atoms): 446 to 1,126 s each on 16 vCPUs (AMD EPYC).", "PBEsol single point without a core hole, in VASP, from a semilocal warm-up (160 atoms): 215 s on 16 vCPUs (AMD EPYC)."]}